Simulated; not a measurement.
{"film": "amorphous In–Ga oxide (In:Ga = 1:5)", "defect": "an oxygen vacancy", "method": "Plane-wave PAW DFT in VASP 6.6.1, with the potentials In_d, Ga_d_GW, Zn, O and H, at 450 eV, in a periodic amorphous cell of about 72 metal atoms, made self-consistent at the one k-point (¼, ¼, ¼). Each run begins with a rough one in PBEsol, which in a charged cell gives a BRMIX warning, as it starts from neutral atoms. Every run is a single point at a structure that r²SCAN relaxed in our DFT code, in a cell that a learned potential had quenched. A defect's structure is a minimum from a search about one site. It needn't be the lowest there, nor its charge the stable one. The cell has one defect for about 100 O, and a uniform background cancels any charge. Its O are matched to the perfect film's by the least movement, which also names any vacant site, and a distance from the defect is from the nearest of that site and its H. r²SCAN and LAK are meta-GGAs, and HSE06 is a screened hybrid. A shift is a core electron's binding energy, as XPS sees it, less its element's mean in the perfect cell. An initial-state shift has no hole, and is that of the depth of r²SCAN's 1s level, for the metals too. A shift with the hole comes from the cost in total energy of taking an electron from one atom's O 1s, In 3d, Ga 2p or Zn 2p shell and out of the cell, while the valence electrons relax, without spin, and the atoms and the other core electrons are held. That cost less the 1s level's depth is set against its mean over eight O, or two atoms of that metal, drawn at random from the perfect cell, and the difference is added to the initial-state shift. A defect's cell is aligned with the perfect one on the levels of the half of the atoms that lie furthest from the defect. The atoms described are any hydroxyl's O, the nearest metal to any H on metal and, where electrons are trapped, the nearby metal or pair of metals whose spheres gain most s electrons in r²SCAN. Beside an H, those must also match the metals that hold the electrons in our DFT code. If that leaves no O or no metal, the most changed one is added, which is that within 4 Å whose 1s level the defect moves most, up or down. In, Ga and Zn count as bonded to O within 2.65, 2.35 and 2.5 Å, and to H within 2.45, 2.2 and 2.25, and H to O within 1.3.", "film's_making": "The film is modelled by 8 cubic, periodic and stoichiometric cells of 180 atoms, with no surface and no hydrogen of their own. A learned potential cooled each from a melt, at 10 K/ps from 1,900 to 700 K, at no pressure. r²SCAN relaxed the cells to zero pressure, though a cube keeps a shear stress of about 1 GPa, and aged them: it put a vacancy (neutral, and +2) or a proton at each O, or a hydride beside each metal atom, relaxed, undid that and relaxed again, and kept any form that was over 0.04 eV lower with no O–O or metal–metal bond. A wider search can still find lower ones. A sputtered or ALD film isn't made so, and its structure may differ.", "known_errors": "An initial-state shift can have the wrong sign beside a defect: in our first 450 or so defects, r²SCAN's hole added 0.4 to 1.0 eV at a hydroxyl, and took 0.3 to 1.0 eV from a metal with trapped electrons, 0.2 ± 0.1 from a hydride's metal and 0.1 ± 0.2 from an O beside a vacancy. Beside a charged defect that was alone, with no free carriers, the shifts would be roughly 0.2 eV higher for each positive charge and lower for each negative one, which can be 100% of them, and that isn't added. The few drawn atoms leave the zero of the shifts with a hole unsure by about 0.04 eV, or 8% of a shift of 0.5 eV. In five defects' cells, a cutoff of 600 eV or four k-points moved r²SCAN's shifts by at most 0.01 eV, or 2% of their mean size. Between gases, such shifts were within about 5% of those of PySCF with all electrons, though each metal had only two or three gases. No larger cell was tried, and no second code has repeated a film.", "lab_check": "Against hydroxyls' measured O 1s shifts in eight crystalline hydroxides and oxyhydroxides, r²SCAN's were 14% (0.16 eV) off on average, mostly too small, which passes our bar of 25%. LAK's and HSE06's were 12% off. In amorphous InGaZnO₄, ZnGa₂O₄ and ZnAl₂O₄, seven separations of O 1s from a metal's line, less the same in that metal's own oxide, were 92% (0.23 eV) off in r²SCAN, which misses that bar, though the sources themselves scatter by 0.1 to 0.3 eV. The shifts of metal–metal bonds in GaSe and InSe had the right sign and were 33% too small, but are too few for a test. No shift at a vacancy or a hydride was checked.", "series": "XPS shifts: oxygen vacancies in amorphous In–Ga oxide (In:Ga = 1:5)", "cell": {"name": "cell 6, site 110", "atoms_with_no_defect": "In12 Ga60 O108", "side_Å": 13.13, "film's_density_g/cm³": 5.5}, "charge": "0", "metals_about_the_vacant_site_in_the_perfect_film": "InGa2", "atoms_within_4_Å_of_the_defect_or_described_below,_by_their_numbers_in_this_cell,_xyz_in_Å": "the vacant site: 0.00 0.00 0.00; In 0: 0.95 -0.23 -0.94; Ga 43: -0.30 1.08 0.97; O 82: 0.59 -2.31 -0.17; O 95: -0.90 -0.26 2.21; Ga 18: 0.03 -1.92 1.65; O 98: -1.39 0.29 -2.44; O 141: -1.79 2.17 0.29; O 120: 1.53 -0.93 2.31; O 84: -2.08 -1.90 -0.88; O 76: 2.97 -0.54 -0.25; O 124: 0.81 2.28 1.91; O 150: 1.15 0.47 -2.90; In 5: -1.57 2.35 -1.92; Ga 39: -2.94 -0.64 -1.91; O 160: 0.62 3.45 -0.82; O 118: 0.02 -2.02 -3.03; Ga 27: -0.96 -3.05 -1.76; Ga 70: 3.10 -1.39 1.40; O 147: -1.51 -2.98 1.77; Ga 38: -3.48 1.26 0.78; O 168: -3.51 -0.52 1.34; Ga 23: -0.36 -0.22 -3.90; O 88: -3.68 0.85 -1.11; Ga 16: -2.61 -0.15 2.94", "atoms": [{"line": "O 1s of atom 95", "is": "the most changed O within 4 Å", "neighbours_(and_how_many_O_each_metal_has)": "Ga at 1.86 Å (4 O), Ga at 1.92 Å (3 O), Ga at 1.98 Å (5 O)", "from_the_defect_Å": 2.4, "in_the_perfect_film": "Ga at 1.85 Å (5 O), Ga at 1.88 Å (4 O), Ga at 2.10 Å (5 O)", "moved_from_there_Å": 0.43, "initial-state_shift_in_r²SCAN_eV": 0.29, "of_which_the_change_from_the_perfect_film_eV": 0.34, "shift_with_the_hole_eV": {"r²SCAN": 0.09, "LAK": 0.1, "HSE06": 0.1}}, {"line": "In 3d of atom 0", "is": "a metal with a share of the trapped electrons", "neighbours": "O at 2.10, 2.16 and 2.24 Å; nearest metal Ga at 2.64 Å", "from_the_defect_Å": 1.35, "in_the_perfect_film": "O at 2.05, 2.11, 2.14, 2.14, 2.25 and 2.48 Å; nearest metal Ga at 3.11 Å", "moved_from_there_Å": 0.86, "s_electrons_gained_in_r²SCAN": 0.15, "initial-state_shift_in_r²SCAN_eV": 0.48, "of_which_the_change_from_the_perfect_film_eV": 0.45, "shift_with_the_hole_eV": {"r²SCAN": 0.02, "LAK": 0.02, "HSE06": 0.01}}, {"line": "Ga 2p of atom 43", "is": "a metal with a share of the trapped electrons", "neighbours": "O at 1.88, 1.92 and 1.97 Å; nearest metal In at 2.64 Å", "from_the_defect_Å": 1.49, "in_the_perfect_film": "O at 1.82, 1.84, 1.88 and 1.89 Å; nearest metal Ga at 2.77 Å", "moved_from_there_Å": 0.37, "s_electrons_gained_in_r²SCAN": 0.08, "initial-state_shift_in_r²SCAN_eV": 0.54, "of_which_the_change_from_the_perfect_film_eV": 0.21, "shift_with_the_hole_eV": {"r²SCAN": 0.03, "LAK": 0.03, "HSE06": 0.03}}], "other_atoms_within_4_Å": {"columns": "the atom (and its neighbours), its distance from the defect in Å, its initial-state shift in r²SCAN, and the change in that from the perfect film, in eV", "rows": ["O 82 (InGa3) 2.39 0.48 0.25", "Ga 18 (5 O) 2.53 0.48 0.31", "O 98 (InGa2) 2.82 -0.05 0.13", "O 141 (In2Ga2) 2.83 0.68 -0.21", "O 120 (Ga3) 2.92 0.16 -0.01", "O 84 (InGa2) 2.95 0.25 0.00", "O 76 (InGa2) 3.03 0.13 -0.09", "O 124 (Ga3) 3.08 0.56 -0.20", "O 150 (InGa2) 3.16 -0.01 -0.21", "In 5 (5 O, was 6 O) 3.42 0.03 -0.15", "Ga 39 (4 O, was 5 O) 3.56 0.19 -0.05", "O 160 (Ga2) 3.60 -0.01 -0.20", "O 118 (Ga3, was InGa3) 3.64 0.40 -0.19", "Ga 27 (5 O) 3.65 0.51 -0.04", "Ga 70 (4 O) 3.67 -0.35 0.10", "O 147 (InGa2) 3.77 -0.06 -0.28", "Ga 38 (5 O) 3.78 -0.06 -0.12", "O 168 (InGa2) 3.79 -0.43 -0.09", "Ga 23 (5 O) 3.92 0.35 -0.13", "O 88 (Ga3, was InGa3) 3.93 0.17 -0.18", "Ga 16 (4 O, was 5 O) 3.94 0.15 0.14"]}, "initial-state_shifts_in_r²SCAN_of_the_cell's_107_O": {"mean_change_from_the_perfect_film_of_the_14_within_4_Å_eV": -0.07, "greatest_eV": {"here": 0.76, "at_the_same_sites_in_the_perfect_film": 0.89}, "number_over_+0.8_eV": {"here": 0, "at_the_same_sites_in_the_perfect_film": 1}}, "mean_seconds_for_one_hole_on_16_vCPUs,_with_the_last_two_starting_from_r²SCAN's_orbitals": {"the start in PBEsol": 292, "r²SCAN": 390, "LAK": 497, "HSE06": 2799}, "run_times": ["r²SCAN ground state, with core levels and field gradients, in VASP, 2 runs (179 to 180 atoms): 700 to 748 s each on 16 vCPUs (AMD EPYC, Intel Xeon).", "single points with a core hole in r²SCAN, then LAK, then HSE06, in VASP, 3 runs (179 atoms): 3,485 to 4,695 s each on 16 vCPUs (AMD EPYC, Intel Xeon).", "LAK ground state, with core levels and field gradients, in VASP (179 atoms): 744 s on 16 vCPUs (Intel Xeon).", "HSE06 ground state, with core levels and field gradients, in VASP (179 atoms): 6,413 s on 16 vCPUs (AMD EPYC)."]}